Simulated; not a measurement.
{"formula": "TiCo4Ga", "space_group": "F-43m", "property": "orbital make-up of the electronic states", "method": {"name": "r²SCAN, with Löwdin's projections of the states", "program": "our DFT code", "known_error": "In our tests on 61 crystals, our DFT code and VASP agreed within 0.05 eV on a centre and 1 point on a share nine times in ten, but another choice of orbitals often changes a share by 10 to 60% of itself, and typically moves a centre by 0.1 eV, or by 0.3 for an early metal's d and 0.7 for a metal's p."}, "notes": ["Our DFT code projects the states on free atoms' orbitals, made orthogonal by Löwdin's method, and our own script averages over energy, so counts and shares are approximate.", "A shell's centre is the mean energy of the middle 80% of its filled states, over all its element's atoms, and its marks are the means around their 10% and 90% points. Its count includes its share of the bonds, so a formally empty shell has one too.", "Energies are from the Fermi level, and states are counted down to −12 eV, or −17 for Ti 3d, Ga 4s and Ga 4p. A shell may have gaps between its marks, so its centre is a mean and needn't be a level. Weight in a distant band can pull a mark far out, and the centre too.", "Densities of states are of both spins, and are converged to about 5%, except beside narrow peaks and in dips. Those at the Fermi level are averaged over about 0.1 eV, so beside a steep edge they take in its tail.", "The rest of the states lies in shells that aren't named, such as most elements' outer s, or in no orbital, as between the atoms. Most metals' empty p shells aren't projected on, so their neighbours' counts and shares take in part of that weight.", "The remaining notes are on the crystal's structure and ground state.", "r²SCAN puts the magnetic metals Cr, Fe and Co too low in energy beside many of their compounds, so one that has been made can seem unstable, most of all where that element is among its competing phases.", "r²SCAN can give a metal moments that are too large, or that the real one lacks, and can choose the wrong order."], "structure": {"cell": {"a": 6.665}, "sites": [["Ti", "4a", 0, 0, 0], ["Co", "16e", 0.6253, 0.6253, 0.6253], ["Ga", "4c", 0.25, 0.25, 0.25]], "relaxed_in": "r²SCAN", "starting_structure": "a calculated one from the Alexandria database"}, "values": {"filled_shells": {"Ti 3d": {"electrons_per_atom": 2.9, "centre_eV": -2.33, "lower_mark_eV": -5.1, "upper_mark_eV": -0.5}, "Co 3d": {"electrons_per_atom": 7.8, "centre_eV": -2.94, "lower_mark_eV": -4.9, "upper_mark_eV": -1.0}, "Ga 4s": {"electrons_per_atom": 1.3, "centre_eV": -7.67, "lower_mark_eV": -9.3, "upper_mark_eV": -3.3}, "Ga 4p": {"electrons_per_atom": 2.8, "centre_eV": -3.9, "lower_mark_eV": -6.4, "upper_mark_eV": -0.8}}, "states_at_the_fermi_level_per_eV_per_atom": 1.36, "mean_states_per_eV_per_atom_in_ranges_from_the_fermi_level": {"−1.5 to 0 eV": 0.78, "−0.3 to 0 eV": 0.99, "0 to 0.3 eV": 1.06, "0 to 1.5 eV": 1.16}, "shares_at_the_fermi_level_percent": {"Co 3d": 66, "Ti 3d": 15, "Ga 4p": 10, "the rest": 8}, "states_at_the_fermi_level_per_eV_per_atom_of_its_element": {"Ti 3d": 1.22, "Co 3d": 1.36, "Ga 4s": 0.033, "Ga 4p": 0.84}}, "ground_state": {"method": "r²SCAN", "program": "our DFT code", "energy_above_hull_meV_per_atom": 178, "magnetic_order": "ferrimagnetic"}, "notes_on_the_results": {"notes": ["Within 1.5 eV of the Fermi level the density of states, per eV and atom and averaged over about 0.1 eV, is highest (1.73) at +1.40 eV. Within 1.5 eV of the Fermi level it is lowest (0.55) at −0.75 eV."]}, "run_times": {"this_property": ["Our DFT code, r²SCAN single point with density of states (6 atoms, 9×9×9 k-mesh, 17×17×17 k-mesh for the density of states, spin-polarised): 2.5 min on 4 vCPUs (Intel Xeon)."]}}